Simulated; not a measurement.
{"title": "A matched pair for the selective deposition of Mo: MoO₂Cl₂, with aniline as the inhibitor, on Mo(110) and on TiO₂", "precursor": "MoO₂Cl₂ [dichlorodioxomolybdenum]", "inhibitor": "aniline", "co-reactant": "H₂ [hydrogen]", "series": ["Selective deposition: MoO₂Cl₂ [dichlorodioxomolybdenum], after each inhibitor, on two surfaces. The first is bare Mo(110), and the second is amorphous TiO₂ with 4.1 OH per nm²", "Selective deposition: MoO₂Cl₂ [dichlorodioxomolybdenum], after aniline, on two surfaces. The first is bare Mo(110), and the second is each member in turn"], "method": "Plane-wave PAW DFT, on periodic slabs. Learned potentials quenched any glass and proposed the poses and paths, and r²SCAN+rVV10 refined the lowest, so it gives the structures, bond lengths and charges. The other functionals' energies are single points on those structures, with hybrids only where the slab has a gap. A lower pose or path may exist, and only a few sorts of first reaction were searched. On a layer those were up to three sorts at what is left of the surface, and one attack on the inhibitor.", "known_errors": "Such calculations failed our test of whether they predict a measured selectivity. A kinetic rule, which we fixed beforehand, turned their energies into a call of growth on one surface, on the other, or with no selectivity. It was right for 22 of 50 published cases (44%), where always saying “no selectivity” is right for 25. Of the 25 selective cases it got 6 and had 3 backwards, and it called 9 of the other 25 selective. Where all the functionals agreed it was right for 19 of 38. On 24 further cases it got 11, as does that same guess. This tests the slabs, the energies and that rule together, and says nothing of any one energy's accuracy. The simpler comparisons of rates that are given here weren't tested themselves, and neither they nor the methods' agreement should be read as a forecast of whether or where a film grows. Each surface is one small, ideal patch, which is taken to stay as it is. A rate is that of the most reactive site that was found, however scarce, so a face with few such sites can seem as reactive as one with many. Steps, grain boundaries, dirt, later reactions, the precursor's decomposition in the gas and the growth of nuclei are left out, so a ratio of first steps' rates isn't a film's selectivity. This method's transition states missed our check against measurements: r²SCAN+rVV10 put 18 of 19, mostly of small molecules on silicon and metals, lower against the gas than experiments do, and was off by 0.38 eV on average (76% of their mean size, or 3.7 decades in a rate at 250 °C), and rev-vdW-DF2 by 0.30 eV (59%). A second check judged r²SCAN+rVV10's mean errors by pass marks that we fixed beforehand. Its measurements are mostly of small molecules, and its desorptions mostly of weakly bound ones, near 200 K. The 55 free-energy barriers to desorption from metals were 22% off, mostly too high, which passes, but is no better than guessing one value for all (rev-vdW-DF2 was 30% off, mostly too low, and misses). Without Au and Ag r²SCAN+rVV10's error is 32%, which would miss. The 31 on bare oxides and graphite were 18% off, which passes (rev-vdW-DF2 was 29% off, and misses). The 20 prefactors of desorption were 1.5 decades off, mostly too high, which only just passes, but is no better than guessing one value for all. The 16 free-energy barriers to a first reaction on metals were 26% off, mostly too low, which misses (rev-vdW-DF2 was 26% off, mostly too low, and misses). The 14 free-energy barriers to a layer's decomposition on metals were 51% off, mostly too high, which misses, and is no better than guessing one value for all (rev-vdW-DF2 was 50% off, and misses). The worst was four times too high, in a perfect layer that left its fragments no free site, and 3 more layers gave no value. The 10 chances that a precursor reacts at a collision were 4.2 decades off, too high in 8, which misses, and is no better than guessing one value for all (rev-vdW-DF2 was 4.0 decades off, too high in 8, and misses). About half of those references are our estimates from the dose that saturates a face, whereas the calculation is for its best site. The 12 chances that H₂ or CH₄ reacts at a collision with a metal were 1.6 decades off, too high in 12, which passes (rev-vdW-DF2 was 1.0 decades off, too high in 10, and passes). The 43 full layers' densities were 27% off, which misses. On metals the outcome was right for 42 of 43 molecules that react on heating, and 18 of 27 that leave whole, which misses. Another 5 of its slowest cases hadn't ended. No rate was checked for a precursor of Mo, Ru or Hf, on a native oxide, or for any precursor on a layer.", "definitions": "Energies are electronic ones, in eV, with no zero-point term. A binding energy, a top and a reaction energy count from the surface and the molecule apart, and are negative where they lie lower. A reaction's top is its highest saddle, or what stands in for one, and its products may lie higher still. Its barrier is that top above the whole molecule's bound state, as it's given. No barrier was searched between that state and the gas or a path's start, so the desorption barrier is taken as the binding's size. A reaction's values are those of the site where its path was followed, and its product may lie lower at another. A table of the fastest reaction's rates takes each method's own fastest at each temperature. But on a layer each reaction's way in from the gas was followed too, and gives the top where it's the harder step. A layer's loss counts from the intact layer, with any co-reactant apart. It's that of one of the better-held molecules, so a weaker one may go sooner, and the last ones later. A method that has no value for it is given r²SCAN+rVV10's in the fates. Those and the uptakes are a freshly dosed layer's, before any co-reactant. A star marks what is bound to the surface, and ·H a molecule or ligand that has taken up a hydrogen.", "rates": {"about": "Rates are by transition-state theory, from each named method's energies on r²SCAN+rVV10's structures, with a value for each temperature. The spread is the range of the methods' logarithms. rev-vdW-DF2 and optB88-vdW are close kin, so their agreement shows little. Gases are ideal, with their translation, rigid rotation, symmetry number and spin. Calculated vibrations are r²SCAN+rVV10's harmonic ones, of the whole molecule and of the surface's light atoms that it engages. A small imaginary one counts as real, and any under 50 cm⁻¹ is raised to that. Vibrations from the clean face are r²SCAN+rVV10's harmonic ones for the same sort of state without the inhibitor, so they leave out any entropy that crowding takes. Estimated vibrations come from a rule of ours, which turns a gas's rigid motions into soft vibrations and is fitted to calculated ones, so their prefactors are only typical ones. On 919 calculated states, most of them outside that fit, it misses the free energy's thermal part by 12% on average (about 13-fold in a rate at 280 °C), and by far more with bulky ligands, so it's shifted to match a like calculated state where there is one. Every site is taken to cover 0.2 nm², to match the calculated one, to ignore its neighbours and to trap each molecule that strikes it while it's empty. Desorption follows from that by detailed balance. “At once” marks a constant over kT/h, about 10¹³ s⁻¹, where this theory fails and no spread is given. A reaction's rate is how fast an unreacted site is converted for good, if that were its only reaction. A product can fall back until its by-product leaves, or until a further step uses it up, which is assumed to take a second. Only the time that a site spends unreacted is counted, so a rate can exceed that step's. A reaction with no barrier, whose product lies below the bound molecule, is taken straight from the gas, with no wait as that molecule, so its rate is an upper limit. A layer's group that leaves as a molecule counts as lost only once it's in the gas. An H atom that splits off an arriving molecule on a metal is assumed not to return. The rate includes the wait for a molecule, so it can't exceed the collisions, and methods that all reach that limit may still differ on the barrier. Tunnelling, other conformers and a weakly bound molecule's free gliding are left out, so the spread isn't the whole error. These are single steps on an ideal face, and not rates of growth.", "celsius": [250, 400, 550], "pressures_Pa": {"precursor": 10, "inhibitor": 100, "co-reactant": 100}}, "surfaces": {"Mo(110)": {"is": "bare Mo(110)", "work_function_eV": {"r²SCAN+rVV10": 4.74}}, "TiO₂": {"is": "amorphous TiO₂ with 4.1 OH per nm²", "note": "This is one patch of 1.5 nm² of one glass, whose sites differ from each other and from other patches'. It has a hollow about 5 Å deep. In r²SCAN+rVV10 its three water molecules gain 1.35, 1.05 and 0.44 eV in turn, so the last is too weakly bound to stay even in moist air, and the second would probably desorb in a hot, dry reactor.", "slab's_band_edges_from_the_vacuum_eV": {"r²SCAN+rVV10": {"highest_filled": -7.82, "lowest_empty": -4.6}, "HSE06-D3(BJ)": {"highest_filled": -8.55, "lowest_empty": -4.15}}}}, "precursor_on_the_clean_surfaces": {"Mo(110)": {"cell": "1.12 nm², 64 atoms before the gas, 3×3 k-points and 540 eV", "doubts": ["Some of these results are doubtful; see the notes after them."], "whole_molecule": {"held_by": "4 bonds between its Mo and the face's Mo, 4 bonds between its O and the face's Mo and 5 bonds between its Cl and the face's Mo", "shortest_distances_Å": {"its Mo to the face's Mo": 2.39, "its O to the face's Mo": 1.91, "its Cl to the face's Mo": 2.51}, "its_most_stretched_bond": "Mo–Cl, by 27%", "bader_charge_of_the_bound_molecule_e": -2.42, "binding_energy_eV": {"r²SCAN+rVV10": -5.06, "rev-vdW-DF2": -4.54, "optB88-vdW": -4.52, "spread": "0.54 eV (11%)"}, "vibrations": "calculated", "desorption": {"log10_prefactor_per_second_at_400_C": 17.6, "log10_rate_constant_per_second": {"r²SCAN+rVV10": [-30.1, -19.5, -12.7], "rev-vdW-DF2": [-25.1, -15.5, -9.5], "optB88-vdW": [-24.9, -15.4, -9.4], "spread": [5.2, 4.1, 3.3]}}}, "fastest_reaction_by_r²SCAN+rVV10_at_400_C": {"equation": "MoO₂Cl₂ → MoO₂Cl* + Cl*", "doubts": ["Some of these results are doubtful; see the notes after them."], "sort": "scission of its Mo–Cl bond", "bader_charge_of_the_gas's_atoms_at_its_end_e": -2.71, "reaction_energy_eV": {"r²SCAN+rVV10": -5.98, "rev-vdW-DF2": -5.35, "optB88-vdW": -5.3, "spread": "0.68 eV (11%)"}, "vibrations": "calculated", "notes_on_the_results": {"doubts": ["No barrier was found on the path to its product, so its rate is an upper limit.", "Its reaction energy is that of a lower form of the product, to which no way was calculated."]}}, "log10_rate_of_the_fastest_reaction_per_site_per_second": {"r²SCAN+rVV10": [4.2, 4.2, 4.1], "rev-vdW-DF2": [4.2, 4.2, 4.1], "optB88-vdW": [4.2, 4.2, 4.1], "spread": [0.0, 0.0, 0.0]}, "other_reactions": [{"equation": "MoO₂Cl₂ → MoOCl* + O* + Cl*, in which further bonds part too", "doubts": ["Some of these results are doubtful; see the notes after them."], "r²SCAN+rVV10": {"reaction_energy_eV": -6.15}, "notes_on_the_results": {"doubts": ["Another proposed path, which might be lower, came to nothing in DFT.", "One of its bonds parts where no saddle was located, so its saddle is that of another stage.", "Bonds other than its own changed too, and the energies include that."]}}], "notes_on_the_results": {"doubts": ["The bound molecule has a bond far longer than in the gas (Mo–Cl, by 27%), so it's only loosely called whole.", "The single point of the bound molecule has a force of 0.18 eV/Å, where the run that made its structure had 0.02. That run had no spin, and the single point has moments."]}}, "TiO₂": {"cell": "1.46 nm², 117 atoms before the gas, 1×1 k-points and 540 eV", "doubts": ["Some of these results are doubtful; see the notes after them."], "whole_molecule": {"held_by": "1 bond between its O and the face's Ti and 1 bond between its Mo and the face's O", "shortest_distances_Å": {"its O to the face's Ti": 2.08, "its Mo to the face's O": 2.14}, "its_most_stretched_bond": "Mo–Cl, by 5%", "bader_charge_of_the_bound_molecule_e": -0.06, "binding_energy_eV": {"r²SCAN+rVV10": -1.39, "rev-vdW-DF2": -1.07, "optB88-vdW": -1.27, "HSE06-D3(BJ)": -1.42, "ωB97M-V": -1.32, "spread": "0.35 eV (25%)"}, "vibrations": "calculated", "desorption": {"log10_prefactor_per_second_at_400_C": 18.2, "log10_rate_constant_per_second": {"r²SCAN+rVV10": [6.3, 9.0, 10.6], "rev-vdW-DF2": [9.3, 11.3, 12.6], "optB88-vdW": [7.5, 9.9, 11.4], "HSE06-D3(BJ)": [5.9, 8.7, 10.4], "ωB97M-V": [7.0, 9.5, 11.1], "spread": [3.4, 2.6, 2.2]}}}, "fastest_reaction_by_r²SCAN+rVV10_at_400_C": {"equation": "O–H* + MoO₂Cl₂ → O–MoO₂Cl* + HCl", "doubts": ["Some of these results are doubtful; see the notes after them."], "sort": "exchange of its Cl with the face's O–H", "lengths_at_its_top_Å": {"O–H, parting": 1.35, "H–Cl, forming": 1.45, "Mo–O, forming": 2.04}, "barrier_eV": {"r²SCAN+rVV10": 0.52, "rev-vdW-DF2": 0.46, "optB88-vdW": 0.49, "HSE06-D3(BJ)": 0.36, "ωB97M-V": 0.54, "spread": "0.18 eV (35%)"}, "reaction_energy_with_the_by_product_in_the_gas_eV": {"r²SCAN+rVV10": -0.6, "rev-vdW-DF2": -0.46, "optB88-vdW": -0.55, "HSE06-D3(BJ)": -0.85, "ωB97M-V": -0.67, "spread": "0.39 eV (65%)"}, "desorption_barrier_of_the_by_product_eV": {"r²SCAN+rVV10": 0.47, "rev-vdW-DF2": 0.38, "optB88-vdW": 0.49, "HSE06-D3(BJ)": 0.45, "ωB97M-V": 0.45, "spread": "0.11 eV (23%)"}, "vibrations": "calculated", "log10_prefactor_per_second_at_400_C": 13.6, "notes_on_the_results": {"doubts": ["One of its bonds parts where no saddle was located, so its saddle is that of another stage."]}}, "log10_rate_of_the_fastest_reaction_per_site_per_second": {"r²SCAN+rVV10": [4.2, 4.1, 4.0], "rev-vdW-DF2": [4.2, 3.7, 3.1], "optB88-vdW": [4.2, 4.1, 3.8], "HSE06-D3(BJ)": [4.2, 4.2, 4.1], "ωB97M-V": [4.2, 4.1, 3.8], "spread": [0.0, 0.5, 1.0]}, "other_reactions": [{"equation": "MoO₂Cl₂ → MoO₂Cl* + Cl*", "r²SCAN+rVV10": {"reaction_energy_eV": -1.14}, "notes_on_the_results": {"doubts": ["At 400 °C its product mostly falls back."]}}, {"equation": "O–H* + MoO₂Cl₂ → O–MoOCl₂(OH)*", "r²SCAN+rVV10": {"reaction_energy_eV": -1.22}, "notes_on_the_results": {"doubts": ["At 400 °C its product mostly falls back.", "A path with a saddle 0.38 eV lower was passed over, for its poorer product or its other stages."]}}], "notes_on_the_results": {"doubts": ["D3's coefficients for Mo switch near these structures, by a step of about 0.09 eV for each such atom, so HSE06-D3(BJ)'s values are less sure."]}}}, "inhibitor_on_the_clean_surfaces": {"Mo(110)": {"cell": "1.12 nm², 64 atoms before the gas, 3×3 k-points and 510 eV", "whole_molecule": {"held_by": "10 bonds between its C and the face's Mo and 1 bond between its N and the face's Mo", "shortest_distances_Å": {"its C to the face's Mo": 2.2, "its N to the face's Mo": 2.3}, "its_most_stretched_bond": "C–C, by 5%", "bader_charge_of_the_bound_molecule_e": -0.97, "binding_energy_eV": {"r²SCAN+rVV10": -3.47, "rev-vdW-DF2": -3.16, "optB88-vdW": -2.94, "spread": "0.53 eV (15%)"}, "vibrations": "calculated", "desorption": {"log10_prefactor_per_second_at_400_C": 18.8, "log10_rate_constant_per_second": {"r²SCAN+rVV10": [-14.3, -6.9, -2.2], "rev-vdW-DF2": [-11.3, -4.6, -0.3], "optB88-vdW": [-9.2, -2.9, 1.0], "spread": [5.1, 4.0, 3.2]}}}, "fastest_reaction_by_r²SCAN+rVV10_at_400_C": {"equation": "aniline → NHPh* + H*, by N–H scission", "doubts": ["Some of these results are doubtful; see the notes after them."], "sort": "scission of its N–H bond", "lengths_at_its_top_Å": {"N–H, parting": 1.4}, "bader_charge_of_the_gas's_atoms_at_its_end_e": -1.69, "barrier_eV": {"r²SCAN+rVV10": 0.92, "rev-vdW-DF2": 0.9, "optB88-vdW": 0.92, "spread": "0.02 eV (2%)"}, "top_eV": {"r²SCAN+rVV10": -2.55, "rev-vdW-DF2": -2.26, "optB88-vdW": -2.02, "spread": "0.53 eV (21%)"}, "reaction_energy_eV": {"r²SCAN+rVV10": -3.72, "rev-vdW-DF2": -3.34, "optB88-vdW": -3.16, "spread": "0.56 eV (15%)"}, "vibrations": "calculated", "log10_prefactor_per_second_at_400_C": 13.5, "notes_on_the_results": {"doubts": ["By r²SCAN+rVV10 at 400 °C its H could return within a second, so its rate holds only if that H is carried off.", "Its reaction energy is that of a lower form of the product, to which no way was calculated."]}}, "log10_rate_of_the_fastest_reaction_per_site_per_second": {"r²SCAN+rVV10": [5.3, 5.3, 5.3], "rev-vdW-DF2": [5.3, 5.3, 5.3], "optB88-vdW": [5.3, 5.3, 5.3], "spread": [0.0, 0.0, 0.0]}, "other_reactions": [{"equation": "aniline → C₆H₆N* + H*, by C–H scission", "r²SCAN+rVV10": {"reaction_energy_eV": -3.48}}]}, "TiO₂": {"cell": "1.46 nm², 117 atoms before the gas, 1×1 k-points and 540 eV", "whole_molecule": {"held_by": "1 bond between its N and the face's Ti", "shortest_distances_Å": {"its N to the face's Ti": 2.33}, "bader_charge_of_the_bound_molecule_e": 0.12, "binding_energy_eV": {"rev-vdW-DF2": -1.12, "optB88-vdW": -1.36, "HSE06-D3(BJ)": -1.45, "ωB97M-V": -1.37}, "vibrations": "calculated", "desorption": {"log10_prefactor_per_second_at_400_C": 17.7, "log10_rate_constant_per_second": {"r²SCAN+rVV10": [6.6, 9.1, 10.7], "rev-vdW-DF2": [8.4, 10.5, 11.8], "optB88-vdW": [6.1, 8.7, 10.3], "HSE06-D3(BJ)": [5.2, 8.0, 9.8], "ωB97M-V": [5.9, 8.6, 10.2], "spread": [3.2, 2.5, 2.0]}}}, "fastest_reaction_by_r²SCAN+rVV10_at_400_C": {"equation": "OH* + aniline → NHPh* + H₂O", "sort": "condensation of its N–H with the face's O–H group", "lengths_at_its_top_Å": {"N–H, parting": 1.33, "H–O, forming": 1.2, "Ti–N, forming": 2.13}, "barrier_eV": {"r²SCAN+rVV10": 1.1, "rev-vdW-DF2": 1.05, "optB88-vdW": 1.11, "HSE06-D3(BJ)": 1.08, "ωB97M-V": 1.28, "spread": "0.23 eV (21%)"}, "top_eV": {"r²SCAN+rVV10": -0.2, "rev-vdW-DF2": -0.07, "optB88-vdW": -0.25, "HSE06-D3(BJ)": -0.37, "ωB97M-V": -0.09, "spread": "0.30 eV (150%)"}, "reaction_energy_with_the_by_product_in_the_gas_eV": {"r²SCAN+rVV10": 0.05, "rev-vdW-DF2": 0.08, "optB88-vdW": -0.09, "HSE06-D3(BJ)": -0.19, "ωB97M-V": 0.05, "spread": "0.27 eV"}, "desorption_barrier_of_the_by_product_eV": {"r²SCAN+rVV10": 0.86, "rev-vdW-DF2": 0.71, "optB88-vdW": 0.77, "HSE06-D3(BJ)": 0.79, "ωB97M-V": 0.84, "spread": "0.15 eV (17%)"}, "vibrations": "calculated", "log10_prefactor_per_second_at_400_C": 12.6}, "log10_rate_of_the_fastest_reaction_per_site_per_second": {"rev-vdW-DF2": [0.7, 0.5, 0.5], "optB88-vdW": [2.3, 1.6], "HSE06-D3(BJ)": [3.2, 2.8, 2.3], "ωB97M-V": [0.8, 0.7, 0.6]}, "other_reactions": [{"equation": "aniline → aniline*, which only swaps a proton with the face", "doubts": ["Some of these results are doubtful; see the notes after them."], "r²SCAN+rVV10": {"reaction_energy_eV": -1.22}, "notes_on_the_results": {"doubts": ["At 400 °C its product mostly falls back.", "Its saddle is very loose, or another motion's.", "Bonds other than its own changed too, and the energies include that.", "Its product is the whole molecule again, so its energy is no scission's, and its rate is only that of the swap."]}}]}}, "inhibitor_layers": {"Mo(110)": {"form": "a layer of C₆H₆N from aniline, held by N–Mo and C–Mo bonds (aniline → C₆H₆N* + ½ H₂)", "molecules_in_the_cell": 4, "molecules_per_nm2": 2.6, "height_Å": 2.8, "bonds_to_the_face": {"N–Mo": {"for_each_molecule": 2.2, "mean_Å": 2.29}, "C–Mo": {"for_each_molecule": 9.5, "mean_Å": 2.43}}, "share_of_the_face_hidden_from_above": 0.93, "widest_opening_from_above_Å": 1.1, "widest_opening_with_one_missing_Å": 4.7, "energy_of_adding_the_first_eV": {"r²SCAN+rVV10": -3.3, "rev-vdW-DF2": -3.06, "optB88-vdW": -2.84, "spread": "0.46 eV (14%)"}, "loss_by_H₂": {"equation": "C₆H₆N* + H₂ → aniline + H*", "doubts": ["Some of these results are doubtful; see the notes after them."], "top_eV": {"r²SCAN+rVV10": 1.12, "rev-vdW-DF2": 1.14, "optB88-vdW": 1.23, "spread": "0.11 eV (10%)"}, "note": "In r²SCAN+rVV10 its top is crossed far faster than this, and the rate is set by the escape of what leaves.", "reaction_energy_with_the_by_product_adsorbed_eV": {"r²SCAN+rVV10": -0.27, "rev-vdW-DF2": -0.11, "optB88-vdW": -0.04, "spread": "0.23 eV (85%)"}, "reaction_energy_with_the_by_product_in_the_gas_eV": {"r²SCAN+rVV10": 2.42, "rev-vdW-DF2": 2.2, "optB88-vdW": 2.02, "spread": "0.40 eV (17%)"}, "the_same_with_the_product_settled_to_a_lower_form_which_the_rates_do_not_use_eV": {"r²SCAN+rVV10": 2.03, "rev-vdW-DF2": 1.83, "optB88-vdW": 1.66, "spread": "0.37 eV (18%)"}, "vibrations": "calculated", "notes_on_the_results": {"doubts": ["A stretch of its way has no located saddle, and a higher one may lie there.", "One of its bonds parts where no saddle was located, so its saddle is that of another stage.", "The layer is crowded, in that its weakest molecule gains 0.5 eV less than a lone one in r²SCAN+rVV10. Any one molecule's loss can relieve that, so a fast loss may only thin the layer."]}}}, "TiO₂": {"form": "a layer of C₆H₆N from aniline, held by N–Ti bonds, in place of some of the face's OH (aniline + OH* → C₆H₆N* + H₂O)", "molecules_in_the_cell": 4, "molecules_per_nm2": 2.7, "height_Å": 3.8, "bonds_to_the_face": {"N–Ti": {"for_each_molecule": 1.2, "mean_Å": 2.01}}, "hydrogen_bonds": {"its N–H to the face's O": {"for_each_molecule": 0.2}}, "share_of_the_face_hidden_from_above": 0.73, "widest_opening_from_above_Å": 3.9, "widest_opening_with_one_missing_Å": 6.5, "face's_protons_left_in_the_cell": {"O–H": 2}, "energy_of_adding_the_first_eV": {"r²SCAN+rVV10": 0.05, "rev-vdW-DF2": 0.08, "optB88-vdW": -0.09, "HSE06-D3(BJ)": -0.2, "spread": "0.28 eV"}, "loss_by_heat": {"equation": "C₆H₆N* + H* → aniline", "doubts": ["The step C₆H₆N* + H* → aniline uses up a cell's 2 remaining acidic H, so by itself it can take at most 2 of its 4 molecules, and only thins the layer.", "Some of these results are doubtful; see the notes after them."], "top_eV": {"r²SCAN+rVV10": 0.55, "rev-vdW-DF2": 0.5, "optB88-vdW": 0.49, "HSE06-D3(BJ)": 0.6, "spread": "0.11 eV (20%)"}, "reaction_energy_with_the_by_product_in_the_gas_eV": {"r²SCAN+rVV10": 1.14, "rev-vdW-DF2": 0.97, "optB88-vdW": 1.19, "HSE06-D3(BJ)": 1.33, "spread": "0.36 eV (32%)"}, "vibrations": "calculated", "log10_rate_per_molecule_per_second": {"r²SCAN+rVV10": [5.7, 8.4, 9.7], "rev-vdW-DF2": [7.7, 9.4, 10.1], "optB88-vdW": [5.2, 8.1, 9.7], "HSE06-D3(BJ)": [3.8, 7.0, 8.8], "spread": [3.9, 2.4]}, "notes_on_the_results": {"doubts": ["The layer is crowded, in that its weakest molecule gains 0.3 eV less than a lone one in r²SCAN+rVV10. Any one molecule's loss can relieve that, so a fast loss may only thin the layer."]}}, "loss_by_H₂": {"equation": "C₆H₆N* + H₂ → aniline + H*", "doubts": ["Some of these results are doubtful; see the notes after them."], "top_eV": {"r²SCAN+rVV10": 0.98, "rev-vdW-DF2": 1.03, "optB88-vdW": 1.01, "HSE06-D3(BJ)": 0.98, "spread": "0.05 eV (5%)"}, "reaction_energy_with_the_by_product_in_the_gas_eV": {"r²SCAN+rVV10": 1.46, "rev-vdW-DF2": 1.38, "optB88-vdW": 1.61, "HSE06-D3(BJ)": 1.47, "spread": "0.23 eV (16%)"}, "vibrations": "calculated", "notes_on_the_results": {"doubts": ["The layer is crowded, in that its weakest molecule gains 0.3 eV less than a lone one in r²SCAN+rVV10. Any one molecule's loss can relieve that, so a fast loss may only thin the layer."]}}, "notes_on_the_results": {"doubts": ["At 200 °C, with the inhibitor at 100 Pa and what it gives off at 0.1 Pa, this layer's free energy is about 0.9 eV a cell above that of a layer of 1 molecule, by r²SCAN+rVV10 and a lone molecule's thermal terms. So it would fill only with more of the inhibitor, or less of that gas."]}}}, "precursor_on_a_full_layer": {"Mo(110)": {"cell": "1.54 nm², with 140 atoms in the slab and its layer, 2×2 k-points and a cutoff of 540 eV", "doubts": ["Some of these results are doubtful; see the notes after them."], "whole_molecule": {"held_by": "the charge that it has traded with the surface, with hydrogen bonding of its O to an inhibitor's H", "shortest_distances_Å": {"its O to an inhibitor's H": 1.97}, "height_of_its_Mo_above_the_undisturbed_layer's_highest_heavy_atom_Å": 2.9, "bader_charge_of_the_bound_molecule_e": -0.64, "binding_energy_eV": {"r²SCAN+rVV10": -1.15, "rev-vdW-DF2": -0.97, "optB88-vdW": -1.16, "spread": "0.19 eV (17%)"}, "vibrations": "estimated", "desorption": {"log10_prefactor_per_second_at_400_C": 16.4, "log10_rate_constant_per_second": {"r²SCAN+rVV10": [6.7, 8.9, 10.3], "rev-vdW-DF2": [8.4, 10.2, 11.3], "optB88-vdW": [6.6, 8.8, 10.2], "spread": [1.8, 1.4, 1.1]}}}, "fastest_reaction_by_r²SCAN+rVV10_at_400_C": {"equation": "[C₆H₅N]H* + MoO₂Cl₂ → [C₆H₅N]MoO₂Cl* + HCl, where the inhibitor's group is in square brackets", "sort": "an attack at the inhibitor's own N–H", "lengths_at_its_top_Å": {"N–H, parting": 1.59, "H–Cl, forming": 1.43, "Mo–N, forming": 1.98}, "barrier_eV": {"r²SCAN+rVV10": 1.6, "rev-vdW-DF2": 1.59, "optB88-vdW": 1.64, "spread": "0.05 eV (3%)"}, "top_eV": {"r²SCAN+rVV10": 0.45, "rev-vdW-DF2": 0.62, "optB88-vdW": 0.48, "spread": "0.17 eV (38%)"}, "reaction_energy_with_the_by_product_in_the_gas_eV": {"r²SCAN+rVV10": 0.08, "rev-vdW-DF2": 0.19, "optB88-vdW": 0.11, "spread": "0.11 eV"}, "desorption_barrier_of_the_by_product_eV": {"r²SCAN+rVV10": 0.6, "rev-vdW-DF2": 0.52, "optB88-vdW": 0.55, "spread": "0.08 eV (13%)"}, "vibrations": "estimated", "log10_prefactor_per_second_at_400_C": 11.5}, "log10_rate_of_the_fastest_reaction_per_site_per_second": {"r²SCAN+rVV10": [-3.3, -5.0, -4.3], "rev-vdW-DF2": [-7.8, -6.3, -5.3], "optB88-vdW": [-6.5, -5.3, -4.5], "spread": [4.5, 1.0]}, "other_reactions": [{"equation": "MoO₂Cl₂ → MoOCl₂* + O*", "doubts": ["Some of these results are doubtful; see the notes after them."], "r²SCAN+rVV10": {"reaction_energy_eV": -1.22}, "notes_on_the_results": {"doubts": ["At 400 °C its product mostly falls back.", "The search moved inhibitors by up to 1.8 Å across the face, and the energies include that. No barrier to those moves was calculated, so the layer may block more than this shows."]}}], "notes_on_the_results": {"doubts": ["The bound precursor is partly or wholly an ion, with no bond to the face or the layer. Such ions repel, so this binding holds only for about one to a cell, and doesn't show that they would fill the sites. No hybrid checked that transfer of charge, which semilocal functionals tend to overstate."]}}, "TiO₂": {"note": "These take the layer as given, though r²SCAN+rVV10 doesn't show it to stay at 250 or 400 or 550 °C.", "cell": "1.46 nm², with 161 atoms in the slab and its layer, 1×1 k-points and a cutoff of 540 eV", "not_searched": ["The clean face's reaction O–H* + MoO₂Cl₂ → O–MoOCl₂(OH)* wasn't searched here.", "The clean face's reaction MoO₂Cl₂ → MoO₂Cl* + Cl* wasn't searched here."], "whole_molecule": {"held_by": "bonding of its O to the face's Ti, bonding of its Mo to an inhibitor's N and hydrogen bonding of its Cl to an inhibitor's H", "shortest_distances_Å": {"its Cl to an inhibitor's H": 2.58, "its Mo to an inhibitor's N": 2.19, "its O to the face's Ti": 2.01}, "height_of_its_Mo_above_the_undisturbed_layer's_highest_heavy_atom_Å": -2.0, "bader_charge_of_the_bound_molecule_e": -0.2, "binding_energy_eV": {"r²SCAN+rVV10": -1.46, "rev-vdW-DF2": -1.19, "optB88-vdW": -1.48, "HSE06-D3(BJ)": -1.57, "spread": "0.38 eV (26%)"}, "vibrations": "estimated", "desorption": {"log10_prefactor_per_second_at_400_C": 17.5, "log10_rate_constant_per_second": {"r²SCAN+rVV10": [3.5, 6.6, 8.6], "rev-vdW-DF2": [6.2, 8.7, 10.3], "optB88-vdW": [3.4, 6.5, 8.5], "HSE06-D3(BJ)": [2.4, 5.8, 7.9], "spread": [3.8, 2.9, 2.4]}}}, "fastest_reaction_by_r²SCAN+rVV10_at_400_C": {"equation": "O–H* + MoO₂Cl₂ → O–MoO₂Cl* + HCl", "sort": "exchange of its Cl with the face's O–H", "lengths_at_its_top_Å": {"O–H, parting": 1.39, "H–Cl, forming": 1.42, "Mo–O, forming": 2.07}, "barrier_eV": {"r²SCAN+rVV10": 0.55, "rev-vdW-DF2": 0.44, "optB88-vdW": 0.47, "HSE06-D3(BJ)": 0.32, "spread": "0.23 eV (42%)"}, "top_eV": {"r²SCAN+rVV10": -0.92, "rev-vdW-DF2": -0.75, "optB88-vdW": -1.0, "HSE06-D3(BJ)": -1.26, "spread": "0.51 eV (55%)"}, "reaction_energy_with_the_by_product_in_the_gas_eV": {"r²SCAN+rVV10": -0.48, "rev-vdW-DF2": -0.37, "optB88-vdW": -0.56, "HSE06-D3(BJ)": -0.86, "spread": "0.49 eV (102%)"}, "desorption_barrier_of_the_by_product_eV": {"r²SCAN+rVV10": 0.55, "rev-vdW-DF2": 0.47, "optB88-vdW": 0.59, "HSE06-D3(BJ)": 0.54, "spread": "0.12 eV (22%)"}, "vibrations": "calculated and from the clean face and estimated", "log10_prefactor_per_second_at_400_C": 13.2}, "log10_rate_of_the_fastest_reaction_per_site_per_second": {"r²SCAN+rVV10": [4.2, 4.2, 4.1], "rev-vdW-DF2": [4.2, 4.1, 3.8], "optB88-vdW": [4.2, 4.2, 4.1], "HSE06-D3(BJ)": [4.2, 4.2, 4.1], "spread": [0.0, 0.1, 0.3]}, "other_reactions": [{"equation": "[C₆H₆N]* + MoO₂Cl₂ → Cl* + [C₆H₆N]MoO₂Cl, where the inhibitor's group is in square brackets", "doubts": ["Some of these results are doubtful; see the notes after them."], "r²SCAN+rVV10": {"reaction_energy_with_the_by_product_in_the_gas_eV": -0.08}, "notes_on_the_results": {"doubts": ["Its saddle is so flat that the precursor's and the reacting atoms' vibrations show no unstable mode, so it may be only a shoulder."]}}]}}, "precursor_on_a_layer_with_one_molecule_missing": {"Mo(110)": {"cell": "1.54 nm², with 127 atoms in the slab and its layer, 2×2 k-points and a cutoff of 540 eV", "not_searched": ["No further reaction was searched, since in the learned potential the precursor reacts freely with the face itself."], "whole_molecule": {"held_by": "bonding of its Mo to the face's Mo, bonding of its O to the face's Mo and bonding of its Cl to the face's Mo", "shortest_distances_Å": {"its Mo to the face's Mo": 2.38, "its O to the face's Mo": 2.07}, "height_of_its_Mo_above_the_undisturbed_layer's_highest_heavy_atom_Å": -0.3, "bader_charge_of_the_bound_molecule_e": -2.29, "binding_energy_eV": {"r²SCAN+rVV10": -5.66, "rev-vdW-DF2": -5.1, "optB88-vdW": -5.16, "spread": "0.56 eV (10%)"}, "vibrations": "estimated", "desorption": {"log10_prefactor_per_second_at_400_C": 18.2, "log10_rate_constant_per_second": {"r²SCAN+rVV10": [-35.3, -23.4, -15.8], "rev-vdW-DF2": [-29.9, -19.2, -12.4], "optB88-vdW": [-30.5, -19.6, -12.8], "spread": [5.4, 4.2, 3.4]}}}, "fastest_reaction_by_r²SCAN+rVV10_at_400_C": {"equation": "MoO₂Cl₂ → MoO₂Cl* + Cl*", "doubts": ["Some of these results are doubtful; see the notes after them."], "sort": "scission of its Mo–Cl bond", "lengths_at_its_top_Å": {"Mo–Cl, parting": 2.71}, "barrier_eV": {"r²SCAN+rVV10": 0.11, "rev-vdW-DF2": 0.15, "optB88-vdW": 0.15, "spread": "0.04 eV (36%)"}, "top_eV": {"r²SCAN+rVV10": -5.55, "rev-vdW-DF2": -4.96, "optB88-vdW": -5.02, "spread": "0.59 eV (11%)"}, "reaction_energy_eV": {"r²SCAN+rVV10": -5.62, "rev-vdW-DF2": -5.02, "optB88-vdW": -5.02, "spread": "0.60 eV (11%)"}, "vibrations": "from the clean face and estimated", "log10_prefactor_per_second_at_400_C": 13.2, "notes_on_the_results": {"doubts": ["By r²SCAN+rVV10 at 400 °C its product mostly falls back, so its rate rests on the assumed further step, and would be higher if that is quicker, as when its parts move apart on the metal or one of them desorbs."]}}, "log10_rate_of_the_fastest_reaction_per_site_per_second": {"r²SCAN+rVV10": [-0.4, -0.3, -0.3], "rev-vdW-DF2": [-0.8, -0.6, -0.5], "optB88-vdW": [-1.0, -0.8]}}, "TiO₂": {"note": "These take the layer as given, though r²SCAN+rVV10 doesn't show it to stay at 250 or 400 or 550 °C.", "cell": "1.46 nm², with 150 atoms in the slab and its layer, 1×1 k-points and a cutoff of 540 eV", "not_searched": ["The clean face's reaction O–H* + MoO₂Cl₂ → O–MoOCl₂(OH)* wasn't searched here.", "The clean face's reaction MoO₂Cl₂ → MoO₂Cl* + Cl* wasn't searched here."], "whole_molecule": {"held_by": "bonding of its O to the face's Ti, bonding of its Mo to an inhibitor's N and hydrogen bonding of its Cl to an inhibitor's H", "shortest_distances_Å": {"its Cl to an inhibitor's H": 2.59, "its Mo to an inhibitor's N": 2.2, "its O to the face's Ti": 2.0}, "height_of_its_Mo_above_the_undisturbed_layer's_highest_heavy_atom_Å": -1.7, "bader_charge_of_the_bound_molecule_e": -0.17, "binding_energy_eV": {"r²SCAN+rVV10": -1.45, "rev-vdW-DF2": -1.2, "optB88-vdW": -1.45, "HSE06-D3(BJ)": -1.56, "spread": "0.36 eV (25%)"}, "vibrations": "estimated", "desorption": {"log10_prefactor_per_second_at_400_C": 17.9, "log10_rate_constant_per_second": {"r²SCAN+rVV10": [4.1, 7.2, 9.1], "rev-vdW-DF2": [6.5, 9.1, 10.7], "optB88-vdW": [4.1, 7.2, 9.1], "HSE06-D3(BJ)": [3.0, 6.4, 8.4], "spread": [3.5, 2.7, 2.3]}}}, "log10_rate_of_the_fastest_reaction_per_site_per_second": {"r²SCAN+rVV10": [4.2, 4.1, 3.8], "rev-vdW-DF2": [4.0, 3.3, 2.6], "optB88-vdW": [4.2, 4.1, 3.7], "HSE06-D3(BJ)": [4.2, 4.2, 4.1], "spread": [0.2, 0.9]}, "other_reactions": [{"equation": "O–H* + MoO₂Cl₂ → O–MoO₂Cl* + HCl", "doubts": ["Some of these results are doubtful; see the notes after them."], "notes_on_the_results": {"doubts": ["Other bonds changed too, or an inhibitor was pushed up, and the energies include that."]}}]}}, "comparison": {"about": "These are calculated steps on ideal slabs, and no forecast of whether or where a film grows, even where the methods agree. A rule that we built on such steps called 22 of 50 published cases of selective deposition rightly (44%), where always saying “no selectivity” gets 25. What follows comes from the same states as the rates above. The precursor's uptake is how often an empty site gains it for at least a second. Where the bound molecule stays that long, every collision is assumed to count, less any that a calculated saddle before that state turns back. Otherwise it's the collisions times the chance of its likeliest reaction that leaves its central atom there. It has a range where a product can fall back or carry that atom off, or where the whole molecule, if it ignored its neighbours, would fill most sites but leaves within a second, as the further step that uses that state up takes a second or no time. Where r²SCAN+rVV10 has a by-product leave within that second, its calculated exit is the further step, and gives no range. By our own criterion the inhibitor stays where a lone molecule takes the layer's form within 100 s at 100 Pa, and then can't return to the gas within a second. A form that loses an H to a metal, or an acidic one to a bare metallic nitride's N or a metal's adsorbed O (whose hop to the metal is assumed), stays instead unless it's over 0.2 eV uphill in free energy, with that H adsorbed or gone as H₂ at 0.1 Pa, and always where we lack the H's energy. The layer is then taken to be complete, unless heat removes one of its molecules, or takes one over the top of a scission on a metal (other than a β hydrogen's), within a second, which may only thin it, and the precursor then has no rate. Nor has it where a form that wouldn't last crosses such a top, or loses one of two fragments other than H, sooner than it returns to the gas. Otherwise, where no form stays the surface is taken to be clean, though a few molecules may still break there, and where only another form does, whose layer wasn't calculated, the precursor has no rate. A layer is full by our own cut-off on what a further molecule gains, and a missing molecule's site is as it was before the inhibitor came. Further bonds, cross-links and reactions of a molecule's leftover ligands are left out, and only a few sorts of loss were searched. A form that has given off a by-product is assumed not to return, though on a hydroxylated oxide it might, by taking a neighbouring OH's proton.", "the_inhibitor's_fate": {"Mo(110)": {"note": "These leave out its decomposition, which has no calculated rate.", "r²SCAN+rVV10": ["stays unless it decomposes", "stays unless it decomposes", "stays unless it decomposes"], "rev-vdW-DF2": ["stays unless it decomposes", "stays unless it decomposes", "stays unless it decomposes"], "optB88-vdW": ["stays unless it decomposes", "stays unless it decomposes", "stays unless it decomposes"]}, "TiO₂": {"r²SCAN+rVV10": ["is thinned by heat", "is thinned by heat", "is thinned by heat"], "rev-vdW-DF2": ["is thinned by heat", "is thinned by heat", "is thinned by heat"], "optB88-vdW": ["is thinned by heat", "is thinned by heat", "is thinned by heat"], "HSE06-D3(BJ)": ["is thinned by heat", "is thinned by heat", "is thinned by heat"], "ωB97M-V": ["is thinned by heat", "is thinned by heat", "is thinned by heat"]}}, "log10_of_the_precursor's_uptake_on_Mo(110)_over_that_on_TiO₂": {"without the inhibitor": {"r²SCAN+rVV10": [0.0, 0.0, 0.1], "rev-vdW-DF2": [0.0, 0.4, 1.1], "optB88-vdW": [0.0, 0.0, 0.3], "spread": [0.0, 0.4, 1.0]}}, "at_400_C": {"the inhibitor": "By r²SCAN+rVV10, on Mo(110) the inhibitor stays unless it decomposes, and on TiO₂ it is thinned by heat. On Mo(110) no rate is given for the layer's loss by heat. On TiO₂ heat removes a better-held molecule of the layer in about 10^-8 s (C₆H₆N* + H* → aniline, +1.1 eV), but that uses up the acidic H, and so only thins it. What that leaves can differ from the calculated gap. The film's own surface is like Mo(110), so in this model further doses of the inhibitor would fare on the film as they do there.", "without the inhibitor": "By r²SCAN+rVV10, on Mo(110) the precursor binds by 5.1 eV and stays, and is assumed to be taken up at every collision, which is an upper limit, as any barrier on its way in is left out. On Mo(110) its bound state already has a bond far longer than in the gas, and so is partly reacted. On TiO₂ the precursor is taken up by reacting (O–H* + MoO₂Cl₂ → O–MoO₂Cl* + HCl), at about 10^4 s⁻¹. On TiO₂ part of that reaction's way has no calculated top, so the rate may be too high. Its calculated uptake is within tenfold on the two by all 3 methods. It's over 1 s⁻¹ on both by all 3 methods."}}}